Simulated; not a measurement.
{"formula": "Rh2TiAl", "space_group": "I4/mmm", "property": "surface energy and work function", "of": {"face": "(0 0 1)", "terminations": ["2 Rh, with TiAl at 1.64 Å beneath it as cut", "TiAl, with 2 Rh at 1.64 Å beneath it as cut"]}, "method": {"name": "r²SCAN on a slab", "program": "dft", "known_error": "In our r²SCAN tests, work functions were 0.2 eV too low on average and up to 0.7 (37 faces of 16 crystals), and five elements' mean surface energies within 21% of measurement; compounds' are untested."}, "notes": ["The surface stress is rough: in our test on one face of a metal, it went from 0.8 to 1.9 N/m with the mesh and the thickness.", "The cut breaks 23.4 Rh–Al (2.64 Å) and 23.4 Rh–Ti (2.64 Å) bonds per nm², for the two new faces together.", "The slab's two sides differ, so its energy and stress are their means, and any pair of numbers is in the order of the terminations.", "The slab is bare and stoichiometric. A learned potential (PET-OMat) chose its cut and starting positions, from which r²SCAN relaxed it, with its middle held. A reconstruction may have been missed, and no other thickness was tried."], "structure": {"cell": {"a": 4.134, "c": 6.566}, "sites": [["Rh", "4d", 0, 0.5, 0.25], ["Ti", "2a", 0, 0, 0], ["Al", "2b", 0, 0, 0.5]], "relaxed_in": "r²SCAN", "starting_structure": "a calculated one from the Open Quantum Materials Database", "slab": {"atoms": 20, "thickness_A": 16.4, "surface_cell": {"a": 4.13, "b": 4.13, "gamma": 90.0}}}, "values": {"mean_surface_energy_J_per_m2": 2.67, "work_function_eV": [4.65, 4.03], "mean_tensile_surface_stress_averaged_over_directions_N_per_m": 1.6, "outer_atoms_move_out_from_slab_middle_A": [{"Rh": -0.23}, {"Ti": -0.02, "Al": -0.07}]}, "ground_state": {"method": "r²SCAN", "program": "dft", "energy_above_hull_meV_per_atom": 0, "magnetic_order": "none"}, "notes_on_the_results": {"notes": ["Another cut of this face gives 2.63 J/m².", "Another cut of this face gives 2.64 J/m²."]}, "run_times": {"this_property": ["The learned potential PET-OMat, first guess at the structure, which DFT may not use (4 atoms): 7 s on 4 vCPUs (Intel Xeon).", "The learned potential PET-OMat, screening and relaxations of candidate slabs, 3 runs (at most 112 atoms): from 23 s (1 face) to 97 s (14 faces) on 16 vCPUs, summing to 2.6 min.", "r²SCAN relaxation in a fixed cell (28 atoms, 63 k-points, cell with vacuum, 5 steps): 35 s on 16 vCPUs (AMD EPYC).", "r²SCAN single point, 2 runs: 19 s (4 atoms, 3,900 k-points) and 87 s (28 atoms, 130 k-points, cell with vacuum) on 4 vCPUs (AMD EPYC 9R45).", "r²SCAN relaxation in a fixed cell, 6 runs (cell with vacuum): from 13 s (20 atoms, 81 k-points, 5 steps) to 2.0 min (32 atoms, 45 k-points, 6 steps) on 16 vCPUs, summing to 5.1 min.", "r²SCAN single point, 8 runs: from 16 s (8 atoms, 2,000 k-points) to 2.7 min (40 atoms, 100 k-points, cell with vacuum) on 16 vCPUs, summing to 8.8 min.", "r²SCAN single point, 2 runs (4 atoms): 47 s (3,920 k-points) and 64 s (3,724 k-points) on 4 vCPUs (Intel Xeon).", "Together these used 4.8 vCPU-hours.", "These runs were for 7 cuts of its faces together."]}}